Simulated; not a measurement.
{"title": "A matched pair for the selective deposition of HfO₂: Hf(NO₃)₄, with no inhibitor, on oxidised Cu and on SiO₂", "precursor": "Hf(NO₃)₄ [tetrakis(nitrato)hafnium]", "series": ["Selective deposition: Hf(NO₃)₄ [tetrakis(nitrato)hafnium], with no inhibitor, on two surfaces. The first is each member in turn, and the second is amorphous SiO₂ with 4.1 OH per nm²", "Selective deposition: each precursor, with no inhibitor, on two surfaces. The first is Cu₂O(100) with 5.6 bridging OH per nm² (a model of copper's native oxide), and the second is amorphous SiO₂ with 4.1 OH per nm²"], "method": "Plane-wave PAW DFT, on periodic slabs. Learned potentials quenched any glass and proposed the poses and paths, and r²SCAN+rVV10 refined the lowest, so it gives the structures, bond lengths and charges. The other functionals' energies are single points on those structures, with hybrids only where the slab has a gap. A lower pose or path may exist, and only a few sorts of first reaction were searched.", "known_errors": "Such calculations failed our test of whether they predict a measured selectivity. A kinetic rule, which we fixed beforehand, turned their energies into a call of growth on one surface, on the other, or with no selectivity. It was right for 22 of 50 published cases (44%), where always saying “no selectivity” is right for 25. Of the 25 selective cases it got 6 and had 3 backwards, and it called 9 of the other 25 selective. Where all the functionals agreed it was right for 19 of 38. On 24 further cases it got 11, as does that same guess. This tests the slabs, the energies and that rule together, and says nothing of any one energy's accuracy. The simpler comparisons of rates that are given here weren't tested themselves, and neither they nor the methods' agreement should be read as a forecast of whether or where a film grows. Each surface is one small, ideal patch, which is taken to stay as it is. A rate is that of the most reactive site that was found, however scarce, so a face with few such sites can seem as reactive as one with many. Steps, grain boundaries, dirt, later reactions, the precursor's decomposition in the gas and the growth of nuclei are left out, so a ratio of first steps' rates isn't a film's selectivity. This method's transition states missed our check against measurements: r²SCAN+rVV10 put 18 of 19, mostly of small molecules on silicon and metals, lower against the gas than experiments do, and was off by 0.38 eV on average (76% of their mean size, or 3.7 decades in a rate at 250 °C), and rev-vdW-DF2 by 0.30 eV (59%). A second check judged r²SCAN+rVV10's mean errors by pass marks that we fixed beforehand. Its measurements are mostly of small molecules, and its desorptions mostly of weakly bound ones, near 200 K. The 55 free-energy barriers to desorption from metals were 22% off, mostly too high, which passes, but is no better than guessing one value for all (rev-vdW-DF2 was 30% off, mostly too low, and misses). Without Au and Ag r²SCAN+rVV10's error is 32%, which would miss. The 31 on bare oxides and graphite were 18% off, which passes (rev-vdW-DF2 was 29% off, and misses). The 20 prefactors of desorption were 1.5 decades off, mostly too high, which only just passes, but is no better than guessing one value for all. The 16 free-energy barriers to a first reaction on metals were 26% off, mostly too low, which misses (rev-vdW-DF2 was 26% off, mostly too low, and misses). The 14 free-energy barriers to a layer's decomposition on metals were 51% off, mostly too high, which misses, and is no better than guessing one value for all (rev-vdW-DF2 was 50% off, and misses). The worst was four times too high, in a perfect layer that left its fragments no free site, and 3 more layers gave no value. The 10 chances that a precursor reacts at a collision were 4.2 decades off, too high in 8, which misses, and is no better than guessing one value for all (rev-vdW-DF2 was 4.0 decades off, too high in 8, and misses). About half of those references are our estimates from the dose that saturates a face, whereas the calculation is for its best site. The 12 chances that H₂ or CH₄ reacts at a collision with a metal were 1.6 decades off, too high in 12, which passes (rev-vdW-DF2 was 1.0 decades off, too high in 10, and passes). The 43 full layers' densities were 27% off, which misses. On metals the outcome was right for 42 of 43 molecules that react on heating, and 18 of 27 that leave whole, which misses. Another 5 of its slowest cases hadn't ended. No rate was checked for a precursor of Mo, Ru or Hf, on a native oxide, or for any precursor on a layer. The SiO₂ slab isn't in its lowest form. The values here count from the slab as it was prepared, unless they say otherwise.", "definitions": "Energies are electronic ones, in eV, with no zero-point term. A binding energy, a top and a reaction energy count from the surface and the molecule apart, and are negative where they lie lower. A reaction's top is its highest saddle, or what stands in for one, and its products may lie higher still. Its barrier is that top above the whole molecule's bound state, as it's given. No barrier was searched between that state and the gas or a path's start, so the desorption barrier is taken as the binding's size. A reaction's values are those of the site where its path was followed, and its product may lie lower at another. A table of the fastest reaction's rates takes each method's own fastest at each temperature. A star marks what is bound to the surface, and ·H a molecule or ligand that has taken up a hydrogen.", "rates": {"about": "Rates are by transition-state theory, from each named method's energies on r²SCAN+rVV10's structures, with a value for each temperature. The spread is the range of the methods' logarithms. rev-vdW-DF2 and optB88-vdW are close kin, so their agreement shows little. Gases are ideal, with their translation, rigid rotation, symmetry number and spin. Calculated vibrations are r²SCAN+rVV10's harmonic ones, of the whole molecule and of the surface's light atoms that it engages. A small imaginary one counts as real, and any under 50 cm⁻¹ is raised to that. Estimated vibrations come from a rule of ours, which turns a gas's rigid motions into soft vibrations and is fitted to calculated ones, so their prefactors are only typical ones. On 919 calculated states, most of them outside that fit, it misses the free energy's thermal part by 12% on average (about 13-fold in a rate at 280 °C), and by far more with bulky ligands, so it's shifted to match a like calculated state where there is one. Every site is taken to cover 0.2 nm², to match the calculated one, to ignore its neighbours and to trap each molecule that strikes it while it's empty. Desorption follows from that by detailed balance. “At once” marks a constant over kT/h, about 10¹³ s⁻¹, where this theory fails and no spread is given. A reaction's rate is how fast an unreacted site is converted for good, if that were its only reaction. A product can fall back until its by-product leaves, or until a further step uses it up, which is assumed to take a second. Only the time that a site spends unreacted is counted, so a rate can exceed that step's. The rate includes the wait for a molecule, so it can't exceed the collisions, and methods that all reach that limit may still differ on the barrier. Tunnelling, other conformers and a weakly bound molecule's free gliding are left out, so the spread isn't the whole error. These are single steps on an ideal face, and not rates of growth.", "celsius": [150, 250, 350], "pressures_Pa": {"precursor": 10}}, "surfaces": {"oxidised Cu": {"is": "Cu₂O(100) with 5.6 bridging OH per nm² (a model of copper's native oxide)", "note": "A real native oxide is disordered, can have Cu(II) at its top, and has the metal beneath it. This slab has none of those, and no Cu that lacks a bond.", "slab's_band_edges_from_the_vacuum_eV": {"r²SCAN+rVV10": {"highest_filled": -4.16, "lowest_empty": -3.0}, "HSE06-D3(BJ)": {"highest_filled": -4.9, "lowest_empty": -2.51}}}, "SiO₂": {"is": "amorphous SiO₂ with 4.1 OH per nm²", "note": "This is one patch of 1.5 nm² of one glass, whose sites differ from each other and from other patches'. It has strained small rings, and hollows about 5 Å deep.", "slab's_band_edges_from_the_vacuum_eV": {"r²SCAN+rVV10": {"highest_filled": -8.15, "lowest_empty": -1.93}, "HSE06-D3(BJ)": {"highest_filled": -9.09, "lowest_empty": -1.75}}}}, "precursor_on_the_clean_surfaces": {"oxidised Cu": {"cell": "1.43 nm², 120 atoms before the gas, 1×1 k-points and 540 eV", "whole_molecule": {"held_by": "1 bond between its Hf and the face's O and 4 hydrogen bonds between its O and the face's H", "shortest_distances_Å": {"its Hf to the face's O": 2.2, "its O to the face's H": 1.94}, "its_most_stretched_bond": "Hf–O, by 5%", "bader_charge_of_the_bound_molecule_e": -0.22, "binding_energy_eV": {"r²SCAN+rVV10": -1.9, "rev-vdW-DF2": -1.43, "optB88-vdW": -1.72, "HSE06-D3(BJ)": -1.7, "spread": "0.47 eV (25%)"}, "vibrations": "calculated", "desorption": {"log10_prefactor_per_second_at_250_C": 19.6, "log10_rate_constant_per_second": {"r²SCAN+rVV10": [-1.6, 2.5, 5.2], "rev-vdW-DF2": [4.0, 7.0, 9.0], "optB88-vdW": [0.5, 4.1, 6.6], "HSE06-D3(BJ)": [0.7, 4.3, 6.8], "spread": [5.6, 4.5, 3.8]}}}, "fastest_reaction_by_r²SCAN+rVV10_at_250_C": {"equation": "O–H* + Hf(NO₃)₄ → O–Hf(NO₃)₃* + HNO₃", "sort": "exchange of its NO₃ with the face's O–H", "lengths_at_its_top_Å": {"O–H, parting": 1.36, "H–O, forming": 1.1, "Hf–O, forming": 2.0}, "barrier_eV": {"r²SCAN+rVV10": 0.55, "rev-vdW-DF2": 0.46, "optB88-vdW": 0.46, "HSE06-D3(BJ)": 0.53, "spread": "0.09 eV (16%)"}, "top_eV": {"r²SCAN+rVV10": -1.35, "rev-vdW-DF2": -0.97, "optB88-vdW": -1.26, "HSE06-D3(BJ)": -1.17, "spread": "0.38 eV (28%)"}, "reaction_energy_with_the_by_product_in_the_gas_eV": {"r²SCAN+rVV10": -0.72, "rev-vdW-DF2": -0.58, "optB88-vdW": -0.79, "HSE06-D3(BJ)": -0.81, "spread": "0.23 eV (32%)"}, "desorption_barrier_of_the_by_product_eV": {"r²SCAN+rVV10": 0.63, "rev-vdW-DF2": 0.39, "optB88-vdW": 0.47, "HSE06-D3(BJ)": 0.36, "spread": "0.27 eV (43%)"}, "vibrations": "calculated", "log10_prefactor_per_second_at_250_C": 13.2}, "log10_rate_of_the_fastest_reaction_per_site_per_second": {"r²SCAN+rVV10": [4.1, 4.0, 4.0], "rev-vdW-DF2": [4.1, 4.0, 4.0], "optB88-vdW": [4.1, 4.0, 4.0], "HSE06-D3(BJ)": [4.1, 4.0, 4.0], "spread": [0.0, 0.0, 0.0]}, "other_reactions": [{"equation": "Hf(NO₃)₄ → Hf(NO₃)₃* + NO₃*", "doubts": ["Some of these results are doubtful; see the notes after them."], "r²SCAN+rVV10": {"top_eV": -0.55, "reaction_energy_eV": -1.82}, "notes_on_the_results": {"doubts": ["At 250 °C its product mostly falls back.", "Its reaction energy is that of a lower form of the product, to which no way was calculated."]}}]}, "SiO₂": {"cell": "1.45 nm², 101 atoms before the gas, 1×1 k-points and 540 eV", "whole_molecule": {"held_by": "1 bond between its Hf and the face's O and 2 hydrogen bonds between its O and the face's H", "shortest_distances_Å": {"its Hf to the face's O": 2.3, "its O to the face's H": 1.88}, "its_most_stretched_bond": "Hf–O, by 8%", "bader_charge_of_the_bound_molecule_e": -0.08, "binding_energy_eV": {"r²SCAN+rVV10": -1.58, "rev-vdW-DF2": -1.32, "optB88-vdW": -1.7, "HSE06-D3(BJ)": -1.44, "ωB97M-V": -1.6, "spread": "0.38 eV (24%)"}, "vibrations": "calculated", "desorption": {"log10_prefactor_per_second_at_250_C": 20.7, "log10_rate_constant_per_second": {"r²SCAN+rVV10": [3.1, 6.4, 8.7], "rev-vdW-DF2": [6.2, 9.0, 10.8], "optB88-vdW": [1.6, 5.3, 7.7], "HSE06-D3(BJ)": [4.7, 7.8, 9.8], "ωB97M-V": [2.8, 6.3, 8.6], "spread": [4.6, 3.7, 3.1]}}}, "fastest_reaction_by_r²SCAN+rVV10_at_250_C": {"equation": "O–H* + Hf(NO₃)₄ → O–Hf(NO₃)₃* + HNO₃", "sort": "exchange of its NO₃ with the face's O–H", "lengths_at_its_top_Å": {"O–H, parting": 0.97, "H–O, forming": 2.13, "Hf–O, forming": 2.3}, "barrier_eV": {"r²SCAN+rVV10": 1.09, "rev-vdW-DF2": 1.07, "optB88-vdW": 1.18, "HSE06-D3(BJ)": 1.09, "ωB97M-V": 1.05, "spread": "0.13 eV (12%)"}, "top_eV": {"r²SCAN+rVV10": -0.49, "rev-vdW-DF2": -0.25, "optB88-vdW": -0.52, "HSE06-D3(BJ)": -0.35, "ωB97M-V": -0.55, "spread": "0.30 eV (61%)"}, "reaction_energy_with_the_by_product_in_the_gas_eV": {"r²SCAN+rVV10": -0.33, "rev-vdW-DF2": -0.19, "optB88-vdW": -0.35, "HSE06-D3(BJ)": -0.32, "ωB97M-V": -0.33, "spread": "0.16 eV (48%)"}, "the_same_with_the_product_settled_to_a_lower_form_which_the_rates_do_not_use_eV": {"r²SCAN+rVV10": -0.5, "rev-vdW-DF2": -0.39, "optB88-vdW": -0.57, "HSE06-D3(BJ)": -0.51, "ωB97M-V": -0.5, "spread": "0.18 eV (36%)"}, "desorption_barrier_of_the_by_product_eV": {"r²SCAN+rVV10": 0.69, "rev-vdW-DF2": 0.54, "optB88-vdW": 0.64, "HSE06-D3(BJ)": 0.54, "ωB97M-V": 0.65, "spread": "0.15 eV (22%)"}, "vibrations": "calculated", "log10_prefactor_per_second_at_250_C": 14.6}, "log10_rate_of_the_fastest_reaction_per_site_per_second": {"r²SCAN+rVV10": [1.3, 1.4, 0.9], "rev-vdW-DF2": [-0.6, -0.9, -1.2], "optB88-vdW": [0.1, 1.6, 1.0], "HSE06-D3(BJ)": [0.6, 0.1, -0.3], "ωB97M-V": [1.8, 2.0, 1.3], "spread": [2.4, 2.9, 2.5]}}}, "comparison": {"about": "These are calculated steps on ideal slabs, and no forecast of whether or where a film grows, even where the methods agree. A rule that we built on such steps called 22 of 50 published cases of selective deposition rightly (44%), where always saying “no selectivity” gets 25. What follows comes from the same states as the rates above. The precursor's uptake is how often an empty site gains it for at least a second. Where the bound molecule stays that long, every collision is assumed to count, less any that a calculated saddle before that state turns back. Otherwise it's the collisions times the chance of its likeliest reaction that leaves its central atom there. It has a range where a product can fall back or carry that atom off, or where the whole molecule, if it ignored its neighbours, would fill most sites but leaves within a second, as the further step that uses that state up takes a second or no time. Where r²SCAN+rVV10 has a by-product leave within that second, its calculated exit is the further step, and gives no range.", "log10_of_the_precursor's_uptake_on_oxidised Cu_over_that_on_SiO₂": {"r²SCAN+rVV10": ["0.0 to 1.8", 2.6, 3.2], "rev-vdW-DF2": [4.7, 5.0, 5.1], "optB88-vdW": ["0.0 to 1.5", 2.4, 3.0], "HSE06-D3(BJ)": [3.4, 4.0, 4.3], "spread": [4.7, 2.6, 2.1]}, "at_250_C": "By r²SCAN+rVV10, on oxidised Cu the precursor is taken up by reacting (O–H* + Hf(NO₃)₄ → O–Hf(NO₃)₃* + HNO₃), at about 10^4 s⁻¹. On SiO₂ the precursor is taken up by reacting (O–H* + Hf(NO₃)₄ → O–Hf(NO₃)₃* + HNO₃), at about 10^1 s⁻¹. Its calculated uptake is at least tenfold faster on oxidised Cu by all 4 methods. It's over 1 s⁻¹ on both by r²SCAN+rVV10, optB88-vdW and HSE06-D3(BJ)."}, "run_times": {"about": "Measured hours of all the calculations that this pair draws on, most of which other records share. A card is a GPU.", "programs": ["dft", "dft", "PET-MAD-S 1.6.0", "simple-dftd3 1.7"], "r²SCAN+rVV10": {"core_hours": 241.37, "card_hours": 0.17}, "rev-vdW-DF2": {"core_hours": 8.42}, "optB88-vdW": {"core_hours": 6.97}, "HSE06-D3(BJ)": {"core_hours": 63.51, "card_hours": 0.04}, "ωB97M-V": {"core_hours": 9.36, "card_hours": 0.1}, "searches, and other runs": {"core_hours": 157.62, "card_hours": 0.15}}}